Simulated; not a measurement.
{"formula": "YbF3", "space_group": "Pnma", "property": "surface energy and band edges", "of": {"face": "(1 0 1)", "termination": "F, with F at 0.87 Å beneath it as cut"}, "method": {"name": "r²SCAN on a slab", "program": "dft"}, "notes": ["The cut isn't flat, but goes round some atoms.", "The cut breaks 15.5 Yb–F (2.19 to 2.82 Å) bonds per nm², for the two new faces together.", "The slab is bare and stoichiometric. A learned potential (PET-OMat) chose its cut and starting positions, from which r²SCAN relaxed it.", "The values leave out spin–orbit coupling.", "The remaining notes are on the crystal's structure and ground state.", "r²SCAN binds trivalent Yb too weakly, by about 0.6 eV for each Yb atom beyond its usual error, and divalent YbCl₂ by 0.4, in our tests against measurement. It also puts Yb's filled 4f levels too high, which narrows the gap of a compound of divalent Yb or closes it.", "Beside the open 4f shell of trivalent Ce, Eu or Yb, the gap in r²SCAN usually opens at the 4f levels, and was 4 to 8 times too narrow in our tests on five oxides.", "With spin–orbit coupling a gap in r²SCAN is usually too narrow, so it needn't be nearer the real one than the gap without.", "r²SCAN can choose the wrong magnetic order, or give one to a crystal that really has none."], "caution": "Some of these results are doubtful; see the notes after them.", "structure": {"cell": {"a": 6.062, "b": 6.785, "c": 4.598}, "sites": [["Yb", "4c", 0.1337, 0.25, 0.0445], ["F", "4c", 0.4697, 0.25, 0.8806], ["F", "8d", 0.1639, 0.5632, 0.8544]], "relaxed_in": "r²SCAN", "starting_structure": "a measured one from the Crystallography Open Database", "slab": {"atoms": 48, "thickness_A": 11.0, "surface_cell": {"a": 6.79, "b": 7.61, "gamma": 90.0}}}, "values": {"surface_energy_J_per_m2": null, "ionisation_energy_eV": null, "electron_affinity_eV": null}, "ground_state": {"method": "r²SCAN", "program": "dft", "energy_above_hull_meV_per_atom": 0, "magnetic_order": "ferromagnetic"}, "notes_on_the_results": {"notes": ["Those differ slightly, which adds to the error of any difference between the runs, and can by itself fail a check.", "The slab, or the cell that it's set against, may not have kept the crystal's state of spins and orbitals. So its figures are unreliable, and none is given as a value."], "on_the_method": {"known_error": "None applies, since it gives no value."}}, "run_times": {"this_property": ["The learned potential PET-OMat, first guess at the structure, which DFT may not use (16 atoms): 15 s on 4 vCPUs (AMD EPYC).", "The learned potential PET-OMat, screening and relaxations of candidate slabs, 3 runs (at most 96 atoms): from 77 s (1 face) to 4.0 min (13 faces) on 16 vCPUs, summing to 8.0 min.", "r²SCAN relaxation in a fixed cell, 4 runs (spin-polarised, cell with vacuum): from 33 s (32 atoms, 12 k-points, 6 steps) to 3.4 min (80 atoms, 16 k-points, 6 steps) on 16 vCPUs (AMD EPYC), summing to 6.2 min.", "r²SCAN single point, 9 runs (spin-polarised): from 10 s (16 atoms, 175 k-points) to 3.0 min (80 atoms, 25 k-points, cell with vacuum) on 16 vCPUs (AMD EPYC), summing to 8.5 min.", "r²SCAN single point (16 atoms, 80 k-points, spin-polarised): 22 s on 4 vCPUs (AMD EPYC).", "r²SCAN single point with band energies, 2 runs (spin-polarised, cell with vacuum): 2.2 min (48 atoms, 35 k-points, bands at 22 k-points) and 4.6 min (80 atoms, 25 k-points, bands at 16 k-points) on 16 vCPUs (AMD EPYC).", "r²SCAN single point with band energies (16 atoms, 54 k-points, bands at 1 k-point, spin-polarised): 16 s on 4 vCPUs (AMD EPYC).", "HSE06 single point with band energies (16 atoms, 54 k-points, bands at 1 k-point, spin-polarised): 6.6 min on 16 vCPUs (AMD EPYC).", "HSE06 single point, with its SCF unconverged, 4 runs (spin-polarised, cell with vacuum): from 5.8 min (32 atoms, 12 k-points) to 18 min (48 atoms, 9 k-points) on 16 vCPUs (AMD EPYC), summing to 43 min.", "r²SCAN relaxation in a fixed cell (48 atoms, 9 k-points, spin-polarised, cell with vacuum, 12 steps): 77 min on 16 vCPUs (AMD EPYC).", "r²SCAN single point, with its SCF unconverged (48 atoms, 20 k-points, spin-polarised, cell with vacuum): 11 min on 16 vCPUs (AMD EPYC).", "r²SCAN single point (48 atoms, 20 k-points, spin-polarised, cell with vacuum): 21 min on 32 vCPUs (AMD EPYC).", "Together these used 56 vCPU-hours.", "These runs were for 3 cuts of its faces together."]}}